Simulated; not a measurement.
{"formula": "ZnTe", "space_group": "F-43m", "property": "relaxed structure and ground state", "method": {"name": "PBE", "program": "dft", "in_general": "The crystal is relaxed with density functional theory in a plane-wave PAW code, using PBE, a GGA functional, with spin. DFT starts from a learned potential's guess (PET-MAD or PET-OMat) where that lies near the starting structure, and from the starting structure too where the guess goes far. A few collinear magnetic orders are tried wherever a moment survives, and the relaxation keeps the starting symmetry unless such an order lowers it. All this is at 0 K, for perfectly ordered crystals, without zero-point energy, spin–orbit coupling, a Hubbard U or long-range dispersion forces.", "caveats": ["Spin–orbit coupling, which is left out, may narrow this gap. In our tests on 257 tellurides, pooled over methods from PBE and r²SCAN to hybrids and G₀W₀, it took 0.2 eV off the gap in the median, and up to 0.6."]}, "structure": {"cell": {"a": 6.181}, "sites": [["Zn", "4a", 0, 0, 0], ["Te", "4c", 0.25, 0.25, 0.25]], "relaxed_in": "PBE", "starting_structure": "a measured one from the Crystallography Open Database", "before_relaxation": {"space_group": "F-43m", "cell": {"a": 6.079}, "sites": [["Zn", "4a", 0, 0, 0], ["Te", "4c", 0.25, 0.25, 0.25]]}}, "values": {"volume_Å3_per_atom": 29.52, "density_g_per_cm3": 5.43, "formation_energy_eV_per_atom": -0.469, "band_gap_eV": 1.07, "least_direct_gap_eV": 1.07, "magnetic_order": "none"}, "measured": ["Measured at an unlisted temperature: a = 6.089 Å (Juza et al., Zeitschrift für anorganische und allgemeine Chemie 285, 61, 1956; COD 1540181). The relaxed volume is 4.6% larger.", "The calculation began from the structure of COD 1523214 (Baudour et al., Journal of Physics and Chemistry of Solids, 1989, doi:10.1016/0022-3697(89)90493-9)."], "notes_on_the_results": {"notes": ["Relaxed ZnTe: space group F-43m, 2 atoms in the primitive cell, 29.52 Å³ per atom, 5.43 g/cm³", "Neighbours: Zn has 4 Te at 2.68 Å [ZnTe₄ tetrahedron]. Te has 4 Zn at 2.68 Å.", "Formation energy: −0.469 eV per atom, from hcp Zn (space group P6_3/mmc) and trigonal Te (space group P3_121).", "Magnetism: no moments survive from a start with parallel spins.", "Band gap (PBE): 1.07 eV, direct, at Γ. Spin–orbit coupling, which is left out, may narrow this gap. In our tests on 257 tellurides, pooled over methods from PBE and r²SCAN to hybrids and G₀W₀, it took 0.2 eV off the gap in the median, and up to 0.6."]}, "run_times": {"this_calculation": ["PBE single point, 2 runs (2 atoms): 1 s (9×9×9 k-mesh) and 3 s (6×6×6 k-mesh, spin-polarised) on 4 vCPUs (Intel Xeon).", "PBE relaxation (2 atoms, 6×6×6 k-mesh, 4 steps): 4 s on 4 vCPUs (Intel Xeon).", "PBE single point with band energies, 2 runs (2 atoms, 6×6×6 k-mesh): 1 s (bands at 8 k-points) and 2 s (bands at 45 k-points) on 4 vCPUs (Intel Xeon).", "Together these used 44 vCPU-seconds."]}}